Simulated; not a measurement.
{"subject": "A step of wet etching: the Al–N bond of AlF₂(H₂O)–NHAl(OH)₂(H₂O), attacked in water by H₂O₂, keeping its O–O bond, with 3 further water molecules", "context": "The cluster is a free molecule that stands for one site of AlN, with no lattice to hold it. A metal starts with at most four neighbours here, fewer than it has in many solids, and so may react far more easily than its film. Its levels include its uptake of water, which is taken to be fast, so they aren't like for like with a nonmetal's. It can take up only the case's own few waters, which it shares with any second metal, so it may still have too few. The etchant is met in peroxide baths. Clusters and etchants are crossed systematically, so this needn't be a workable etch, and one step's rate isn't a film's etch rate.", "cluster_smiles": "[OH][Al]([OH])(<-[OH2])[NH:2][Al:1](<-[OH2])([F])[F]", "etchant_smiles": "[OH:3]O", "numbered_atoms": "1 is the centre, 2 leaves it, and 3 or an atom like it attacks. Protons on N, O, S and halogens are free to move, so the names are of the starting forms.", "total_charge": 0, "method": {"search": "A learned potential (OrbMol-v2), with a correction for the solvent that we fitted to DFT, searched at random for the complexes, intermediates and saddles, with protons passing directly or by way of the other molecules. It kept only paths on which the named etchant breaks the named bond, though a water may bind the centre too, and which leave the cluster's other bonds whole. So an attack by another of the molecules, on another bond or on a capping group may be faster. It also left out structures with a further bridge to a metal, which can be much lower. Most of that search ran on a quicker network that we taught to copy the potential, which then refined the lowest. A second search tried more of the waters on each metal, and other ways of sharing them and their protons, at the minima and saddles of the likelier paths, and a third did so again at those that then seemed to decide the barrier. DFT converged those that seemed clearly lower, and ωB97M-V chose among them. B3LYP-D4 binds each of a metal's ligands about 10 kJ/mol more weakly than ωB97M-V. That, and its liking for H₃O⁺, were then allowed for in choosing those forms, the paths and the side wells. All structures are closed shells, so no path by way of radicals, or of the solid's own electrons and holes, was searched.", "structures_and_vibrations": "B3LYP-D4 in PySCF, in a C-PCM continuum of water with SMD's radii (but at least 2 Å for metals), then converged the lowest candidates, followed each saddle downhill to both its ends by relaxations in short steps, and gave the vibrations, by differences of its forces. Its basis is def2-SVP on H to F, and def2-TZVP on heavier atoms without the main groups' f functions, with diffuse functions on N, chalcogens and halogens. Every structure, vibration and energy here is from DFT or beyond. ", "energies": "Final energies are single points by PySCF, in the def2-TZVPD basis with density fitting, in SMD's continuum of water at 25 °C, with SMD18's radii for Br and I and at least 2 Å for each metal. Elements past Kr have def2's scalar-relativistic core potentials, and there is no other relativity, no spin–orbit coupling and no counterpoise correction. The second continuum is C-PCM, with 1.2 times the van der Waals radii (1.32 Å for H, and at least 2.4 Å for metals) and no surface tensions. The values in a vacuum are on the same structures. There most ions with two or more negative charges don't bind their last electrons, which only the basis holds in. CCSD(T) is a composite estimate of its basis limit in a vacuum, with ωB97M-V's solvation energy added: Hartree–Fock in quadruple zeta, MP2's correlation extrapolated from triple and quadruple zeta (both by PySCF), and Psi4's DLPNO-CCSD(T) less its local MP2 in triple zeta, with its normal cut-offs, but for a tight one on pairs and looser ones on triples. The bases are jun-cc-pV(n+d)Z for H, B to F and Al to Cl, cc-pwCVnZ for the d block, and aug-cc-pwCVnZ less its highest diffuse shell for the heavier p block, with core potentials from Cu on. The d block's outer cores and the heavier p block's d shells are correlated, and other cores are frozen. On 14 small reactions of ours, the local approximation was 0.014 eV (0.6% of their mean size) from canonical CCSD(T) on average, and at most 0.04 eV (3%), and bound every complex a little too weakly.", "charges_and_bond_orders": "Charges, Wiberg's bond orders (both in intrinsic atomic orbitals) and frontier levels are ωB97M-V's in SMD. Atoms are numbered by their lines in that point's own structure, and angles are in degrees.", "free_energies": "A free energy adds to each method's energy the zero-point and thermal terms of a rigid rotor and harmonic oscillator, with Grimme's free-rotor entropy for soft modes, at 1 mol/L. Each state is the lowest arrangement that was found for it, with no symmetry number or entropy of conformers, so values are for one bond. Changes of conformer and of hydrogen bonds, the moves of protons away from an intermediate's centre or within the reactants' and products' complexes, and a metal's uptake of water are all taken to be fast.", "barriers_and_rates": "The barrier is the largest rise in free energy along the path, from the separate reactants, their complex, or any intermediate that is reached before that rise's top. B3LYP-D4, with estimated thermal terms, judges which minima off the path are so reached. But where such a minimum seemed deep enough to raise the barrier, and its way in lay within about 30 kJ/mol of that top, ωB97M-V at 25 °C settles it for all methods. Every method's barrier is along the path that is lowest by ωB97M-V, which needn't be its own lowest. Rates are Eyring's, with no tunnelling or recrossing. The continuum is that of pure water at 25 °C at every temperature, which is a rough stand-in for a hot or concentrated bath, and its own entropy is counted in the energy. Bringing molecules together costs a gas's entropy here, so a barrier from the separate reactants probably grows too fast with temperature, by roughly 15 kJ/mol in 100 K, and these rates give no reliable activation energy."}, "known_errors": "These calculations missed their check against measurements, in every method. On 31 measured rates of molecules in water, ωB97M-V's barriers are 13 kJ/mol (17%) off on average, which is over a hundredfold in rate. It orders 49 of 53 clearly different pairs of molecules' rates rightly, but its differences are about as far off as the measured ones are large. Against 19 etch rates of Si, Ge and their compounds, each taken as one site's barrier, it's 27 kJ/mol (30%) off, and orders only 16 of 21 clear pairs rightly, so it doesn't predict selectivities. Its 22 activation energies are 30 kJ/mol (51%) too low on average. No molecule tested an oxidation, fluoride's attack on Si, or any bond of Si or Ge but Si–O, and nothing tested HfO₂, ZrO₂, a low-k film or any III–V compound but AlN. For metals, ωB97M-V's barriers are 15 kJ/mol (29%) too low on average for eight exchanges on dissolved Al and Ga. Against nine etch rates of metals' oxides they are 44 (54%) too low, and order only 8 of 14 clear pairs rightly. In our own tests, three new searches in place of the one, with an earlier and less thorough way of following them up, moved 102 barriers by 4 kJ/mol (6%) on average, 13 of them by over 10, and by at most 26. Converging and vibrating the structures again in a triple-zeta basis on every atom moved 21 smaller cases' barriers by 1.2 kJ/mol (1.4%) on average, and by at most 4. The forces leave out the grid's response. Adding it, on a finer grid, moved 34 structures' free energies by 0.3 kJ/mol on average (0.4% of a typical barrier), and by at most 3.", "separate_reactants": {"about": "The zero of every level is the cluster alone at 1 mol/L, and the etchant together with its waters at 1 mol/L, each in the continuum. The cluster's form has NH₂(Al)(Al) and OH(Al) in place of the named form's NH(Al)(Al) and OH₂(Al), since none was found that is clearly lower by ωB97M-V. Its metal has taken up no more water there, so the other levels include any that it then binds.", "cluster": {"centre": "Al6", "centre's_charge": 1.65, "centre's_neighbours": [{"atoms": "Al6–N5", "group": "NH₂(Al), which leaves", "length_ang": 1.907, "bond_order": 0.46, "charge": -1.07, "hydrogen_bonds_accepted": 0}, {"atoms": "Al6–O7", "group": "OH", "length_ang": 1.76, "bond_order": 0.56, "charge": -0.92, "hydrogen_bonds_accepted": 1, "angle_from_the_leaving_atom": 104}, {"atoms": "Al6–F8", "group": "F", "length_ang": 1.698, "bond_order": 0.57, "charge": -0.66, "hydrogen_bonds_accepted": 0, "angle_from_the_leaving_atom": 111}, {"atoms": "Al6–F9", "group": "F", "length_ang": 1.699, "bond_order": 0.56, "charge": -0.66, "hydrogen_bonds_accepted": 0, "angle_from_the_leaving_atom": 107}], "highest_filled_eV": -11.165, "lowest_empty_eV": 0.431}, "etchant_with_its_waters": {"molecules": "H₂O₂ + 3 H₂O", "highest_filled_eV": -10.452}}, "mechanism": "binding first: the metal takes a new group, beside its waters or in place of one, and the bond breaks afterwards", "lowest_path_found": [{"point": "the reactants' complex", "molecules": "Al₂H₁₁NO₆F₂ + H₂O₂ + H₂O", "free_energy_at_25_C_kJ_per_mol": {"ωB97M-V": -20.9, "PBE0-D3(BJ)": -13.2, "r²SCAN-D4": -29.8, "LC-ωPBE-D3(BJ)": -15.8, "ωB97M-V in C-PCM": -25.3}, "energy_without_thermal_terms_by_ωB97M-V_kJ_per_mol": -103.9, "centre": "Al6", "centre's_charge": 1.5, "centre's_neighbours": [{"atoms": "Al6–N5", "group": "NH₂(Al), which leaves", "length_ang": 1.992, "bond_order": 0.41, "charge": -1.04, "hydrogen_bonds_accepted": 0}, {"atoms": "Al6–O7", "group": "OH₂", "length_ang": 1.936, "bond_order": 0.35, "charge": -0.73, "hydrogen_bonds_accepted": 0, "angle_from_the_leaving_atom": 97}, {"atoms": "Al6–F8", "group": "F", "length_ang": 1.795, "bond_order": 0.44, "charge": -0.65, "hydrogen_bonds_accepted": 1, "angle_from_the_leaving_atom": 93}, {"atoms": "Al6–F9", "group": "F", "length_ang": 1.764, "bond_order": 0.48, "charge": -0.69, "hydrogen_bonds_accepted": 0, "angle_from_the_leaving_atom": 95}, {"atoms": "Al6–O13", "group": "OH₂", "length_ang": 2.024, "bond_order": 0.31, "charge": -0.69, "hydrogen_bonds_accepted": 0, "angle_from_the_leaving_atom": 176}, {"atoms": "Al6–O14", "group": "OH₂", "length_ang": 1.98, "bond_order": 0.33, "charge": -0.72, "hydrogen_bonds_accepted": 0, "angle_from_the_leaving_atom": 90}]}, {"point": "saddle 1", "what": "Between the two ends of its descents, Al6–O10 forms.", "unstable_mode_per_cm": "90i", "that_mode_mostly_changes": ["Al6–O10"], "free_energy_at_25_C_kJ_per_mol": {"ωB97M-V": 12.6, "PBE0-D3(BJ)": 9.9, "r²SCAN-D4": 1.3, "LC-ωPBE-D3(BJ)": 16.5, "ωB97M-V in C-PCM": 11.5}, "energy_without_thermal_terms_by_ωB97M-V_kJ_per_mol": -66.8, "centre": "Al6", "centre's_charge": 1.57, "centre's_neighbours": [{"atoms": "Al6–N5", "group": "NH₂(Al), which leaves", "length_ang": 1.907, "bond_order": 0.47, "charge": -1.06, "hydrogen_bonds_accepted": 0}, {"atoms": "Al6–O7", "group": "OH", "length_ang": 1.765, "bond_order": 0.56, "charge": -0.91, "hydrogen_bonds_accepted": 2, "angle_from_the_leaving_atom": 122}, {"atoms": "Al6–F8", "group": "F", "length_ang": 1.706, "bond_order": 0.56, "charge": -0.66, "hydrogen_bonds_accepted": 0, "angle_from_the_leaving_atom": 110}, {"atoms": "Al6–F9", "group": "F", "length_ang": 1.741, "bond_order": 0.49, "charge": -0.64, "hydrogen_bonds_accepted": 1, "angle_from_the_leaving_atom": 99}, {"atoms": "Al6–O10", "group": "OH(O)", "length_ang": 2.597, "bond_order": 0.14, "charge": -0.41, "hydrogen_bonds_accepted": 0, "angle_from_the_leaving_atom": 79}]}, {"point": "intermediate 1", "what": "an intermediate with the bond whole, and a new group other than water on the metal", "molecules": "Al₂H₁₁NO₇F₂ + 2 H₂O", "free_energy_at_25_C_kJ_per_mol": {"ωB97M-V": -10.7, "PBE0-D3(BJ)": -6.1, "r²SCAN-D4": -21.5, "LC-ωPBE-D3(BJ)": -8.2, "ωB97M-V in C-PCM": -20.4}, "energy_without_thermal_terms_by_ωB97M-V_kJ_per_mol": -87.5, "centre": "Al6", "centre's_charge": 1.49, "centre's_neighbours": [{"atoms": "Al6–N5", "group": "NH₂(Al), which leaves", "length_ang": 1.998, "bond_order": 0.4, "charge": -1.05, "hydrogen_bonds_accepted": 0}, {"atoms": "Al6–O7", "group": "OH₂", "length_ang": 1.936, "bond_order": 0.36, "charge": -0.72, "hydrogen_bonds_accepted": 0, "angle_from_the_leaving_atom": 91}, {"atoms": "Al6–F8", "group": "F", "length_ang": 1.79, "bond_order": 0.44, "charge": -0.66, "hydrogen_bonds_accepted": 1, "angle_from_the_leaving_atom": 91}, {"atoms": "Al6–F9", "group": "F", "length_ang": 1.761, "bond_order": 0.48, "charge": -0.69, "hydrogen_bonds_accepted": 0, "angle_from_the_leaving_atom": 175}, {"atoms": "Al6–O11", "group": "OH(O)", "length_ang": 2.077, "bond_order": 0.3, "charge": -0.38, "hydrogen_bonds_accepted": 0, "angle_from_the_leaving_atom": 91}, {"atoms": "Al6–O13", "group": "OH₂", "length_ang": 1.957, "bond_order": 0.34, "charge": -0.72, "hydrogen_bonds_accepted": 0, "angle_from_the_leaving_atom": 87}]}, {"point": "saddle 2", "what": "Between the two ends of its descents, Al6–N5 breaks and H23 moves from O11 to O3.", "unstable_mode_per_cm": "52i", "that_mode_mostly_changes": ["N5–Al6"], "free_energy_at_25_C_kJ_per_mol": {"ωB97M-V": 43.1, "PBE0-D3(BJ)": 46.9, "r²SCAN-D4": 29.0, "LC-ωPBE-D3(BJ)": 48.8, "ωB97M-V in C-PCM": 37.3}, "energy_without_thermal_terms_by_ωB97M-V_kJ_per_mol": -20.0, "centre": "Al6", "centre's_charge": 1.54, "centre's_neighbours": [{"atoms": "Al6–N5", "group": "NH₂(Al), which leaves", "length_ang": 3.488, "bond_order": 0.05, "charge": -1.1, "hydrogen_bonds_accepted": 0}, {"atoms": "Al6–O7", "group": "OH₂", "length_ang": 1.885, "bond_order": 0.39, "charge": -0.73, "hydrogen_bonds_accepted": 0, "angle_from_the_leaving_atom": 70}, {"atoms": "Al6–F8", "group": "F", "length_ang": 1.765, "bond_order": 0.47, "charge": -0.66, "hydrogen_bonds_accepted": 1, "angle_from_the_leaving_atom": 79}, {"atoms": "Al6–F9", "group": "F", "length_ang": 1.719, "bond_order": 0.54, "charge": -0.67, "hydrogen_bonds_accepted": 0, "angle_from_the_leaving_atom": 176}, {"atoms": "Al6–O11", "group": "O(O)", "length_ang": 1.863, "bond_order": 0.46, "charge": -0.53, "hydrogen_bonds_accepted": 1, "angle_from_the_leaving_atom": 76}, {"atoms": "Al6–O13", "group": "OH₂", "length_ang": 1.896, "bond_order": 0.38, "charge": -0.74, "hydrogen_bonds_accepted": 0, "angle_from_the_leaving_atom": 84}], "other_changing_bonds": [{"atoms": "O3–H23", "length_ang": 1.054, "bond_order": 0.6}, {"atoms": "O11–H23", "length_ang": 1.438, "bond_order": 0.22}]}, {"point": "the products' complex", "molecules": "AlH₇O₅F₂ + AlH₆NO₃ + H₂O", "free_energy_at_25_C_kJ_per_mol": {"ωB97M-V": -52.7, "PBE0-D3(BJ)": -43.4, "r²SCAN-D4": -64.8, "LC-ωPBE-D3(BJ)": -46.5, "ωB97M-V in C-PCM": -62.9}, "energy_without_thermal_terms_by_ωB97M-V_kJ_per_mol": -126.4, "centre": "Al6", "centre's_charge": 1.49, "centre's_neighbours": [{"atoms": "Al6–N5", "group": "NH₃(Al), which leaves", "length_ang": 4.302, "bond_order": 0, "charge": -0.84, "hydrogen_bonds_accepted": 0}, {"atoms": "Al6–O7", "group": "OH₂", "length_ang": 1.948, "bond_order": 0.36, "charge": -0.72, "hydrogen_bonds_accepted": 0}, {"atoms": "Al6–F8", "group": "F", "length_ang": 1.787, "bond_order": 0.45, "charge": -0.67, "hydrogen_bonds_accepted": 1}, {"atoms": "Al6–F9", "group": "F", "length_ang": 1.761, "bond_order": 0.48, "charge": -0.7, "hydrogen_bonds_accepted": 0}, {"atoms": "Al6–O11", "group": "O(O)", "length_ang": 1.894, "bond_order": 0.42, "charge": -0.55, "hydrogen_bonds_accepted": 2}, {"atoms": "Al6–O12", "group": "OH₂", "length_ang": 1.962, "bond_order": 0.34, "charge": -0.73, "hydrogen_bonds_accepted": 0}, {"atoms": "Al6–O13", "group": "OH₂", "length_ang": 2.004, "bond_order": 0.32, "charge": -0.71, "hydrogen_bonds_accepted": 0}]}], "barrier": {"at_25_C_kJ_per_mol": {"ωB97M-V": 64.0, "PBE0-D3(BJ)": 60.1, "r²SCAN-D4": 58.8, "LC-ωPBE-D3(BJ)": 64.6, "ωB97M-V in C-PCM": 62.6}, "range_over_the_methods_kJ_per_mol": 5.8, "that_range_as_percent_of_ωB97M-V's_barrier": 9, "by_ωB97M-V_it_runs": "from the reactants' complex to saddle 2", "its_parts_by_ωB97M-V_kJ_per_mol": {"energy_in_a_vacuum": 99.0, "the_continuum": -15.2, "zero_point_energy": -14.9, "thermal_enthalpy": 3.0, "minus_T_times_entropy": -7.9}, "the_same_rise_by_the_structures'_B3LYP-D4_kJ_per_mol": 56.4}, "rates": [{"celsius": 25, "barrier_by_ωB97M-V_kJ_per_mol": 64.0, "log10_of_the_rate_per_second_with_1_mol_per_L_of_etchant": {"ωB97M-V": 1.6, "PBE0-D3(BJ)": 2.3, "r²SCAN-D4": 2.5, "LC-ωPBE-D3(BJ)": 1.5, "ωB97M-V in C-PCM": 1.8}}, {"celsius": 80, "barrier_by_ωB97M-V_kJ_per_mol": 63.3, "log10_of_the_rate_per_second_with_1_mol_per_L_of_etchant": {"ωB97M-V": 3.5, "PBE0-D3(BJ)": 4.1, "r²SCAN-D4": 4.3, "LC-ωPBE-D3(BJ)": 3.4, "ωB97M-V in C-PCM": 3.7}}], "another_path": {"mechanism": "binding first: the metal takes a new group, beside its waters or in place of one, and the bond breaks afterwards", "points": ["the reactants' complex", "saddle 1", "intermediate 1", {"point": "saddle 3", "what": "Between the two ends of its descents, H22 moves from O10 to O1.", "unstable_mode_per_cm": "429i", "that_mode_mostly_changes": ["O1–H22", "O10–H22"], "free_energy_at_25_C_kJ_per_mol": {"ωB97M-V": -3.5, "PBE0-D3(BJ)": 9.7, "r²SCAN-D4": -16.1, "LC-ωPBE-D3(BJ)": 1.3, "ωB97M-V in C-PCM": -4.8}, "energy_without_thermal_terms_by_ωB97M-V_kJ_per_mol": -77.6, "centre": "Al6", "centre's_charge": 1.47, "centre's_neighbours": [{"atoms": "Al6–N5", "group": "NH₂(Al), which leaves", "length_ang": 1.969, "bond_order": 0.44, "charge": -1.02, "hydrogen_bonds_accepted": 0}, {"atoms": "Al6–O7", "group": "OH₂", "length_ang": 1.967, "bond_order": 0.33, "charge": -0.73, "hydrogen_bonds_accepted": 0, "angle_from_the_leaving_atom": 93}, {"atoms": "Al6–F8", "group": "F", "length_ang": 1.772, "bond_order": 0.46, "charge": -0.66, "hydrogen_bonds_accepted": 1, "angle_from_the_leaving_atom": 96}, {"atoms": "Al6–F9", "group": "F", "length_ang": 1.789, "bond_order": 0.45, "charge": -0.66, "hydrogen_bonds_accepted": 1, "angle_from_the_leaving_atom": 95}, {"atoms": "Al6–O10", "group": "OH(O)", "length_ang": 1.985, "bond_order": 0.35, "charge": -0.47, "hydrogen_bonds_accepted": 0, "angle_from_the_leaving_atom": 91}, {"atoms": "Al6–O14", "group": "OH₂", "length_ang": 2.03, "bond_order": 0.31, "charge": -0.69, "hydrogen_bonds_accepted": 0, "angle_from_the_leaving_atom": 174}], "other_changing_bonds": [{"atoms": "O1–H22", "length_ang": 1.211, "bond_order": 0.41}, {"atoms": "O10–H22", "length_ang": 1.2, "bond_order": 0.42}]}, {"point": "intermediate 2", "what": "an intermediate with the bond whole, and a new group other than water on the metal", "molecules": "Al₂H₁₃NO₈F₂ + H₂O", "free_energy_at_25_C_kJ_per_mol": {"ωB97M-V": -9.7, "PBE0-D3(BJ)": 4.0, "r²SCAN-D4": -20.3, "LC-ωPBE-D3(BJ)": -3.0, "ωB97M-V in C-PCM": -13.0}, "energy_without_thermal_terms_by_ωB97M-V_kJ_per_mol": -94.3, "centre": "Al6", "centre's_charge": 1.47, "centre's_neighbours": [{"atoms": "Al6–N5", "group": "NH₂(Al), which leaves", "length_ang": 1.993, "bond_order": 0.41, "charge": -1.03, "hydrogen_bonds_accepted": 0}, {"atoms": "Al6–O3", "group": "OH₂", "length_ang": 2.042, "bond_order": 0.3, "charge": -0.69, "hydrogen_bonds_accepted": 0, "angle_from_the_leaving_atom": 178}, {"atoms": "Al6–O7", "group": "OH₂", "length_ang": 1.971, "bond_order": 0.33, "charge": -0.73, "hydrogen_bonds_accepted": 0, "angle_from_the_leaving_atom": 96}, {"atoms": "Al6–F8", "group": "F", "length_ang": 1.786, "bond_order": 0.44, "charge": -0.65, "hydrogen_bonds_accepted": 1, "angle_from_the_leaving_atom": 93}, {"atoms": "Al6–F9", "group": "F", "length_ang": 1.791, "bond_order": 0.45, "charge": -0.67, "hydrogen_bonds_accepted": 1, "angle_from_the_leaving_atom": 93}, {"atoms": "Al6–O10", "group": "O(O)", "length_ang": 1.916, "bond_order": 0.41, "charge": -0.56, "hydrogen_bonds_accepted": 1, "angle_from_the_leaving_atom": 92}]}, {"point": "held point 1", "what": "No lower saddle was found for this part, in which Al6–N5 breaks. In its place this is the structure relaxed with N5–Al6 held apart, from which DFT falls to the bonded side when it's let go.", "force_left_on_that_bond_eV_per_ang": 0.02, "free_energy_at_25_C_kJ_per_mol": {"ωB97M-V": 45.5, "PBE0-D3(BJ)": 49.2, "r²SCAN-D4": 32.4, "LC-ωPBE-D3(BJ)": 51.4, "ωB97M-V in C-PCM": 39.9}, "energy_without_thermal_terms_by_ωB97M-V_kJ_per_mol": -18.0, "centre": "Al6", "centre's_charge": 1.55, "centre's_neighbours": [{"atoms": "Al6–N5", "group": "NH₂(Al), which leaves", "length_ang": 3.519, "bond_order": 0.05, "charge": -1.1, "hydrogen_bonds_accepted": 0}, {"atoms": "Al6–O7", "group": "OH₂", "length_ang": 1.881, "bond_order": 0.4, "charge": -0.73, "hydrogen_bonds_accepted": 0, "angle_from_the_leaving_atom": 70}, {"atoms": "Al6–F8", "group": "F", "length_ang": 1.762, "bond_order": 0.47, "charge": -0.67, "hydrogen_bonds_accepted": 1, "angle_from_the_leaving_atom": 79}, {"atoms": "Al6–F9", "group": "F", "length_ang": 1.717, "bond_order": 0.54, "charge": -0.67, "hydrogen_bonds_accepted": 0, "angle_from_the_leaving_atom": 175}, {"atoms": "Al6–O11", "group": "O(O)", "length_ang": 1.851, "bond_order": 0.47, "charge": -0.54, "hydrogen_bonds_accepted": 1, "angle_from_the_leaving_atom": 76}, {"atoms": "Al6–O13", "group": "OH₂", "length_ang": 1.922, "bond_order": 0.36, "charge": -0.72, "hydrogen_bonds_accepted": 0, "angle_from_the_leaving_atom": 84}]}, "the products' complex"], "barrier_at_25_C_kJ_per_mol": {"ωB97M-V": 66.5, "PBE0-D3(BJ)": 62.4, "r²SCAN-D4": 62.2, "LC-ωPBE-D3(BJ)": 67.2, "ωB97M-V in C-PCM": 65.1}}, "net_reaction": {"about": "That bond's reaction with the neutral reagent, between separate molecules in the continuum with no explicit water, each at 1 mol/L but for water, which is pure. The form of [OH][Al]([OH])(<-[OH2])[NH][Al](<-[OH2])([F])[F] that is used has NH₂(Al)(Al) and OH(Al) in place of the named form's NH(Al)(Al) and OH₂(Al), since none was found that is clearly lower by ωB97M-V. The form of [NH2][Al]([OH])([OH])<-[OH2] that is used has NH₃(Al) and OH(Al) in place of the named form's NH₂(Al) and OH₂(Al), since none was found that is clearly lower by ωB97M-V. Against eight measured equilibria, ωB97M-V's net reactions are 28 kJ/mol (109%) too favourable for the four in which HF replaces a borate's OH, and 6 (47%) off on average for the rest.", "smiles": "OO + [OH][Al]([OH])(<-[OH2])[NH][Al](<-[OH2])([F])[F] >> O[O][Al](<-[OH2])([F])[F] + [NH2][Al]([OH])([OH])<-[OH2]", "free_energy_at_25_C_kJ_per_mol": {"ωB97M-V": -11.8, "PBE0-D3(BJ)": -2.8, "r²SCAN-D4": -10.2, "LC-ωPBE-D3(BJ)": -4.9, "CCSD(T)": -16.3, "ωB97M-V in C-PCM": -4.2}, "energy_without_thermal_terms_by_ωB97M-V_kJ_per_mol": -2.8}, "other_saddles_or_held_points": {"about": "These are the structures' own B3LYP-D4 energies, with no thermal terms, above the reactants' complex. None is on the paths above.", "list": [{"between": ["the reactants' complex", "intermediate 2"], "is_a_saddle": true, "energy_kJ_per_mol": 61.1, "changing_bonds_ang": ["Al–O 2.59"]}]}, "starts_in_the_search": 10658, "series": ["MF₂(H₂O)–NHM(OH)₂(H₂O), in which what changes is the element M", "AlF₂(H₂O)–NHAl(OH)₂(H₂O) with each etchant"], "structures_ang": {"the separate cluster": ["O -0.014 -1.773 -0.159", "Al 1.081 -0.529 0.663", "O 1.493 -1.250 2.181", "O 2.445 -0.096 -0.315", "N -0.180 0.907 0.766", "Al -1.293 1.266 -0.740", "O -1.619 -0.323 -1.424", "F -2.704 2.082 -0.268", "F -0.389 2.235 -1.804", "H 0.355 -2.558 -0.596", "H 2.250 -0.906 2.674", "H -0.792 0.728 1.573", "H -2.516 -0.592 -1.665", "H 0.332 1.763 1.015", "H -0.744 -1.342 -0.761", "H 2.294 0.387 -1.139"], "the reactants' complex": ["O 1.998 0.267 -1.149", "Al 0.513 1.135 -1.637", "O 0.603 1.662 -3.306", "O 0.125 2.525 -0.623", "N -0.874 -0.102 -1.277", "Al -0.899 -1.349 0.276", "O -0.088 -0.134 1.547", "F -2.493 -0.751 0.844", "F -1.504 -2.724 -0.649", "O -2.722 1.899 0.889", "O -1.420 2.215 1.427", "O 2.469 0.566 1.482", "O -0.804 -2.650 1.823", "O 0.957 -1.907 -0.127", "H 2.752 0.267 -1.756", "H 0.934 1.036 -3.964", "H 0.655 3.331 -0.675", "H 1.009 -2.693 -0.694", "H -0.961 -0.713 -2.096", "H -0.563 0.731 1.644", "H 0.891 0.076 1.565", "H -2.714 0.906 0.871", "H -0.862 2.417 0.601", "H 2.473 0.504 0.491", "H -1.476 -3.351 1.823", "H 3.073 -0.128 1.787", "H -0.805 -2.265 2.714", "H 1.495 -1.182 -0.575", "H -1.762 0.411 -1.258"], "saddle 1": ["O -1.159 -1.722 -1.860", "Al -0.301 -0.197 -1.917", "O 0.025 0.574 -3.434", "O -1.317 1.041 -1.045", "N 1.295 -0.522 -0.918", "Al 1.787 0.470 0.634", "O 0.624 0.886 1.895", "F 3.307 -0.051 1.208", "F 2.139 2.004 -0.110", "O 1.046 -1.782 1.696", "O 0.735 -1.456 3.066", "O -1.946 0.260 1.321", "O -0.094 3.331 -0.853", "O -1.362 -2.394 0.720", "H -1.994 -1.800 -2.342", "H 0.638 0.157 -4.054", "H -1.655 0.758 -0.119", "H -0.921 1.970 -0.957", "H 1.331 -1.526 -0.709", "H 0.664 1.787 2.244", "H 2.071 -0.374 -1.576", "H 0.158 -2.073 1.336", "H 0.615 -0.474 2.971", "H -1.914 -0.717 1.224", "H -1.039 0.491 1.650", "H 0.774 2.981 -0.552", "H -0.405 3.903 -0.134", "H -1.342 -2.265 -0.270", "H -1.761 -3.261 0.886"], "intermediate 1": ["O 1.912 1.598 -2.315", "Al 0.648 1.431 -1.127", "O -0.804 2.410 -1.405", "O 1.327 1.659 0.501", "N -0.107 -0.301 -0.938", "Al -1.561 -0.702 0.371", "O -0.754 -2.414 0.779", "F -2.611 -1.330 -0.936", "F -2.755 -0.980 1.637", "O -3.672 1.006 -0.780", "O -2.461 1.131 -0.009", "O 1.825 -2.690 0.844", "O -0.499 0.249 1.712", "O 3.080 -0.316 1.151", "H 1.670 1.603 -3.251", "H -0.768 3.376 -1.372", "H 1.611 2.535 0.796", "H 2.482 0.435 0.905", "H 0.673 -0.944 -0.761", "H 0.254 -2.529 0.817", "H -1.125 -2.855 1.559", "H -3.566 0.081 -1.117", "H -1.863 1.754 -0.586", "H 2.297 -1.816 0.921", "H 2.148 -3.087 0.021", "H -0.975 0.649 2.455", "H 0.222 0.885 1.411", "H 3.846 -0.232 0.562", "H -0.477 -0.605 -1.844"], "saddle 2": ["O 1.977 2.316 -2.316", "Al 1.182 1.059 -1.398", "O -0.554 1.710 -1.367", "O 1.748 0.952 0.290", "N 0.963 -0.639 -1.952", "Al -1.303 -1.344 0.604", "O 0.247 -2.398 0.799", "F -1.837 -2.479 -0.637", "F -2.335 -1.786 1.907", "O -3.034 -0.294 -1.363", "O -2.101 0.068 -0.313", "O 2.600 -1.421 1.173", "O -0.360 0.006 1.544", "O -1.732 2.142 2.300", "H 2.928 2.238 -2.468", "H -0.740 2.622 -1.097", "H 2.144 1.736 0.697", "H -2.520 2.234 1.741", "H 1.544 -1.407 -1.624", "H 1.191 -2.036 0.961", "H 0.320 -3.149 0.188", "H -2.818 -1.244 -1.492", "H -1.246 1.061 -0.907", "H 2.436 -0.506 0.816", "H 3.249 -1.825 0.577", "H -0.905 0.787 1.851", "H 0.474 0.393 1.131", "H -2.075 2.095 3.206", "H 0.558 -0.890 -2.851"], "the products' complex": ["O 0.467 -4.322 -0.673", "Al 0.272 -2.596 -0.649", "O 1.815 -1.762 -0.517", "O -0.510 -1.812 -2.018", "N -0.764 -2.042 0.892", "Al 0.185 1.875 -0.613", "O -0.033 0.721 -2.167", "F -1.246 2.844 -1.068", "F 1.361 2.843 -1.498", "O -2.328 0.888 0.219", "O -0.899 0.741 0.449", "O 1.627 0.747 0.093", "O 0.491 3.067 0.968", "O -0.373 1.477 2.951", "H -0.315 -4.888 -0.720", "H 2.518 -2.170 0.008", "H 0.638 0.828 -2.858", "H -1.435 -2.014 -2.218", "H -0.331 -2.283 1.789", "H -0.843 -1.002 0.845", "H -0.239 -0.273 -2.099", "H -2.349 1.721 -0.304", "H -1.715 -2.423 0.912", "H 2.513 1.132 0.022", "H 1.710 -0.235 -0.160", "H 0.266 2.649 1.842", "H 1.380 3.445 1.053", "H -0.696 1.070 2.100", "H -1.168 1.773 3.419"], "saddle 3": ["O -0.617 -2.021 -0.138", "Al 0.311 -1.266 1.258", "O 1.030 2.557 2.075", "O 1.680 -2.141 1.958", "N 1.236 -0.100 -0.022", "Al 0.292 1.082 -1.284", "O -1.223 1.345 -0.058", "F 1.018 2.593 -0.711", "F 1.424 0.782 -2.637", "O -0.809 -0.436 -1.935", "O -0.301 -1.078 -3.129", "O -0.455 0.149 2.072", "O -0.816 -2.462 2.530", "O -0.842 2.198 -2.545", "H -1.385 -2.589 0.013", "H 0.531 1.717 2.182", "H -1.136 1.759 -3.360", "H 1.840 -0.693 -0.599", "H 1.896 0.479 0.506", "H 0.537 -0.574 -3.263", "H 2.547 -1.910 1.600", "H -0.766 -1.282 -1.085", "H -0.596 -3.408 2.530", "H -1.048 0.007 2.821", "H -1.070 0.919 0.853", "H -2.100 1.070 -0.365", "H -1.783 -2.414 2.452", "H -0.457 3.046 -2.821", "H 1.063 2.675 1.104"], "intermediate 2": ["O -1.566 -1.842 -0.584", "Al -0.526 -1.495 1.077", "O 0.097 2.592 -2.208", "O 0.542 -1.049 2.703", "N 0.807 -0.760 -0.079", "Al 0.478 0.889 -1.150", "O -1.068 1.497 -0.089", "F 1.541 1.894 -0.125", "F 1.733 0.481 -2.361", "O -0.873 0.022 -2.196", "O -0.360 -0.685 -3.365", "O -1.764 -0.299 1.585", "O -0.540 -3.177 1.596", "O 1.397 1.438 2.502", "H -2.525 -1.945 -0.492", "H -0.155 2.458 -3.136", "H 1.493 1.640 1.539", "H 1.034 -1.466 -0.786", "H 1.686 -0.622 0.426", "H 0.594 -0.445 -3.330", "H 0.921 -0.117 2.692", "H -1.397 -1.113 -1.290", "H -0.960 -3.804 0.992", "H -1.693 0.028 2.492", "H -1.436 0.850 0.612", "H -1.823 1.815 -0.608", "H 1.276 -1.649 2.908", "H 2.262 1.628 2.895", "H 0.825 3.236 -2.220"], "held point 1": ["O 1.984 2.137 -1.781", "Al 1.033 0.869 -1.041", "O -0.700 1.489 -0.956", "O 1.617 0.707 0.642", "N 0.814 -0.795 -1.695", "Al -1.328 -1.687 0.951", "O 0.257 -2.696 1.021", "F -1.901 -2.772 -0.314", "F -2.269 -2.211 2.289", "O -3.181 -0.568 -0.834", "O -2.177 -0.243 0.163", "O -1.146 3.957 -0.096", "O -0.348 -0.357 1.935", "O 2.595 -1.683 1.358", "H 1.851 2.319 -2.720", "H -0.887 2.420 -0.642", "H 2.022 1.477 1.067", "H 2.393 -0.758 1.055", "H 1.520 -1.523 -1.615", "H 1.199 -2.321 1.166", "H 0.322 -3.411 0.368", "H -2.966 -1.506 -1.031", "H -1.341 0.832 -0.490", "H -0.425 4.544 -0.379", "H -1.949 4.361 -0.462", "H -0.891 0.339 2.339", "H 0.441 0.112 1.484", "H 3.232 -2.038 0.718", "H 0.226 -0.994 -2.502"]}, "run_times": ["search by a learned potential (OrbMol-v2) plus a model of solvation (29 atoms): 787 s on 32 vCPUs (AMD EPYC).", "convergence of saddles, with the descents to their ends, by B3LYP-D4 in C-PCM water, in PySCF, 7 runs (29 atoms): 507 to 1,360 s each on 16 vCPUs (AMD EPYC).", "relaxation of the lowest candidates by B3LYP-D4 in C-PCM water, in PySCF, 7 runs (29 atoms): 358 to 587 s each on 16 vCPUs (AMD EPYC, Intel Xeon).", "search by a learned potential (OrbMol-v2) plus a model of solvation, 11 runs (11 to 29 atoms): 48 to 2,120 s each on 16 vCPUs (AMD EPYC, Intel Xeon).", "vibrations by B3LYP-D4 in C-PCM water, in PySCF, 8 runs (29 atoms): 555 to 984 s each on 32 vCPUs (AMD EPYC, Intel Xeon).", "def2-TZVPD single points in PySCF, in four functionals in SMD water, and in ωB97M-V also in C-PCM and a vacuum, 13 runs (29 atoms): 707 to 1,116 s each on 8 vCPUs (AMD EPYC, Intel Xeon).", "relaxation of the lowest candidates by B3LYP-D4 in C-PCM water, in PySCF (16 atoms): 170 s on 8 vCPUs (AMD EPYC).", "vibrations by B3LYP-D4 in C-PCM water, in PySCF (16 atoms): 253 s on 16 vCPUs (Intel Xeon).", "relaxation of the lowest candidates by B3LYP-D4 in C-PCM water, in PySCF, 4 runs (4 to 13 atoms): 19 to 130 s each on 4 vCPUs (AMD EPYC).", "vibrations by B3LYP-D4 in C-PCM water, in PySCF, 4 runs (4 to 13 atoms): 13 to 184 s each on 4 vCPUs (AMD EPYC, Intel Xeon).", "search by a learned potential (OrbMol-v2) plus a model of solvation, 2 runs (4 to 9 atoms): 60 to 182 s each on 4 vCPUs (AMD EPYC, Intel Xeon).", "def2-TZVPD single points in PySCF, in four functionals in SMD water, and in ωB97M-V also in C-PCM and a vacuum, 5 runs (4 to 16 atoms): 22 to 322 s each on 4 vCPUs (AMD EPYC, Intel Xeon)."]}